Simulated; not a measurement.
{"formula": "AuSbSe3", "space_group": "C2/m", "property": "spin–orbit splittings at the band edges", "method": {"name": "r²SCAN with spin–orbit coupling", "program": "dft", "known_error": "In our tests on 11 semiconductors with no atom heavier than tellurium, r²SCAN's split-off energies were typically 5% under the measured ones (in Carrier and Wei, arXiv:cond-mat/0403409), while its gaps are usually too narrow, and its spin splittings have had only one test against measurement (Sakano et al., arXiv:1205.3005)."}, "notes": ["The bands, and so the gap, were made self-consistent with spin–orbit coupling, with no atom moved.", "The crystal has an inversion, which with time reversal keeps every level twofold, so no band's spins are split.", "Coordinates of k are in the reciprocal axes of the conventional cell.", "The remaining notes are on the crystal's structure and ground state.", "Without spin–orbit coupling, a narrow gap in r²SCAN+rVV10 of a compound of Sb, Te, Hg or Tl can be too wide as well as too narrow."], "structure": {"cell": {"a": 7.119, "b": 11.38, "c": 7.518, "beta": 117.78}, "sites": [["Au", "4g", 0, 0.1718, 0], ["Sb", "4h", 0, 0.1772, 0.5], ["Se", "4i", 0.0276, 0, 0.2177], ["Se", "8j", 0.0446, 0.3273, 0.2581]], "relaxed_in": "r²SCAN+rVV10", "starting_structure": "a calculated one from the Open Quantum Materials Database"}, "values": {"r²SCAN_gap_without_the_coupling_eV": 0.24, "r²SCAN_gap_with_the_coupling_eV": 0.26, "valence_top_at": "near k = (0.35, 0.39, 0.02)", "conduction_bottom_at": "near k = (0.02, 0, −0.08)", "valence_spin_splitting_meV": 0, "valence_spin_splitting_coefficient_α_eV_Å": 0, "conduction_spin_splitting_meV": 0, "conduction_spin_splitting_coefficient_α_eV_Å": 0}, "ground_state": {"method": "r²SCAN+rVV10", "program": "dft", "energy_above_hull_meV_per_atom": 58, "magnetic_order": "none"}, "notes_on_the_results": {"notes": ["Without the coupling, neither edge is a threefold level that lies clear of the other bands, so no split-off energy is given."]}, "run_times": {"this_property": ["r²SCAN single point, 2 runs (10 atoms): 8 s (32 k-points) and 17 s (160 k-points) on 4 vCPUs (AMD EPYC).", "r²SCAN single point with band energies, 2 runs (10 atoms, 84 k-points): 8 s (bands at 61 k-points) and 14 s (bands at 150 k-points) on 16 vCPUs (AMD EPYC).", "r²SCAN single point with band energies, 2 runs (10 atoms, 84 k-points): 13 s (bands at 20 k-points) and 13 s (bands at 10 k-points) on 4 vCPUs (AMD EPYC).", "r²SCAN+SOC single point with band energies (10 atoms, 63 k-points, with a search for the band edges over many further k-points): 23 s on 16 vCPUs (AMD EPYC).", "Together these used 15 vCPU-minutes."]}}